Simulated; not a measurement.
{"title": "Diffusion of Pd through Ru₂Al₃, by Ru vacancies", "series": ["Guests in Ru₂Al₃, on the Ru site", "Pd in intermetallic compounds, on a host atom's site"], "method": "Plane-wave PAW DFT in our DFT code, in a neutral periodic cell of the ideal crystal, of fixed size, at 0 K, with no zero-point energy or spin–orbit coupling. The learned potential PET-MAD-S 1.6 proposed starting structures, and gives none of the values. r²SCAN relaxed them with quicker settings: a 2×2×2 k-mesh, a smearing of 0.2 eV, coarser grids, larger cores for a host's late metals, and plane waves that fade out around 390 eV. r²SCAN's energies are single points at those structures, on a 5×5×5 mesh (interpolated from a coarser one) with that cutoff at 450 eV and a search for lower electronic and magnetic states, and are extrapolated from a smearing of 0.1 eV to none. PBEsol, RPBE and optB86b-vdW gave single points on the coarse mesh, with spin only where r²SCAN has moments and with those structures stretched to each one's own lattice, and take r²SCAN's correction for the mesh.", "search": "The potential found 12 forms and tried 57 paths between them. r²SCAN then made 11 relaxations, screened the saddles that could matter by single points, and made 7 climbing-image elastic bands, from bent starts. No saddle's vibrations were calculated. The search allows one vacancy, within 5.5 Å of the guest, and at most one host atom on a wrong site, so it leaves out clusters of vacancies. This is diffusion through the perfect lattice, while in a real film grain boundaries are often much faster.", "definitions": "The migration barrier is the highest saddle of the lowest path found on which the guest can travel without end, over the defect's lowest form. The pair has to travel as a whole, so the vacancy must also get round the guest, or leave it and come back. A binding energy is positive where the two attract. The activation energies are the highest saddle over the lone guest on its site, with and without the cost of making the vacancy, and hold at low temperature while few guests are paired. But where a vacancy costs less than the binding energy, most guests on these sites are paired in equilibrium, so the one with equilibrium vacancies counts from the pair, and equals the migration barrier. Clusters aren't allowed for. A guest that prefers another sort of site has to pay that difference too. A removed host atom goes to a reservoir at either of two limits. Each is where the host meets that pure element (hexagonal close-packed Ru; face-centred cubic Al) or, if that comes first, where the other element's vacancies cost nothing. Each method has its own limits, which are named as in r²SCAN. These are outer bounds, which ignore antisites, the host's other compounds and any that the guest would form. A relaxation volume is by how much the defect would swell the crystal at a fixed shape (which the bulk modulus also assumes), and directions are on the conventional cell's three axes.", "known_errors": "Against measurements, the main method's activation energies with equilibrium vacancies, taken at a pure element's chemical potential or midway between the two and not at these records' narrower limits, were 51% off on average (2.25 eV, and at worst 101% too high, for Mo in MoSi₂) for 10 cases in TiC, ZrC, NbC, NiAl, MoSi₂, TiSi₂, CoSi₂ and TiN, and 9 were too high. That misses our mark for the values. The other functionals erred alike. The cell's size and the search's limits explain a part. The rest, which wasn't tested, is probably that real samples are off stoichiometry, and diffuse by clusters of defects or along boundaries. So diffusion in a real film may be many decades faster. The barrier wasn't checked apart from the other terms. In tests, a final mesh 1.6 times as dense moved 9 barriers by 0.01 eV on average (0.4% of their size, and 0.03 eV at most), and 21 vacancies' formation energies by 0.03 eV on average (1.4% of their size, and 0.13 eV at most). Cells of twice the size moved 14 barriers by 0.09 eV on average (3.0% of their size, and 0.39 eV at most), and 12 vacancies' formation energies by 0.07 eV on average (2.3% of their size, and 0.29 eV at most). VASP in our DFT code's place moved 7 barriers by 0.01 eV on average (0.3% of their size, and 0.02 eV at most), and 4 vacancies' formation energies by 0.01 eV on average (0.3% of their size, and 0.02 eV at most). The search can miss a lower path or form. Of 53 routes that a test searched again, twice as hard and with other potentials, 4 ended with a saddle or a resting form over 0.1 eV lower, and 2 with one that much higher, by up to 23% of the barrier. Binding energies are less sure in proportion. The denser mesh moved 7 of them by 0.03 eV on average (9% of their size, and 0.06 eV at most), and the larger cells moved 10 by 0.04 eV (10%, and 0.14 eV at most).", "doubts": ["Some of these results are doubtful; see the notes after them."], "host": {"name": "Ru₂Al₃", "structure": "Os₂Al₃ type", "space_group": "I4/mmm (139)", "r²SCAN lattice constants, Å": [3.077, 3.077, 14.287], "r²SCAN bulk modulus, GPa": 194, "supercell": "125 sites, at least 13.01 Å from their images", "formation energy, eV per atom": {"r²SCAN": -0.77, "PBEsol": -0.67, "RPBE": -0.67, "optB86b-vdW": -0.67}, "r²SCAN mean Bader charges, e": {"Ru": -2.96, "Al": 1.98}, "r²SCAN chemical potentials, in eV from the pure elements'": {"Ru-rich": {"Ru": 0.0, "Al": -1.28}, "Al-rich": {"Ru": -1.91, "Al": 0.0}}}, "values": {"migration barrier, eV": {"r²SCAN": 3.37, "PBEsol": 3.32, "RPBE": 3.08, "optB86b-vdW": 3.2}, "vacancy's formation energy, eV": {"against pure Ru": {"r²SCAN": 2.63, "PBEsol": 2.42, "RPBE": 2.33, "optB86b-vdW": 2.38}, "Ru-rich": {"r²SCAN": 2.63, "PBEsol": 2.42, "RPBE": 2.33, "optB86b-vdW": 2.38}, "Al-rich": {"r²SCAN": 0.71, "PBEsol": 0.74, "RPBE": 0.64, "optB86b-vdW": 0.71}}, "activation energy with equilibrium vacancies, eV": {"Ru-rich": {"r²SCAN": 5.81, "PBEsol": 5.57, "RPBE": 5.24, "optB86b-vdW": 5.4}, "Al-rich": {"r²SCAN": 3.9, "PBEsol": 3.89, "RPBE": 3.56, "optB86b-vdW": 3.73}}, "binding energy of the lowest pair, eV": {"r²SCAN": 0.19, "PBEsol": 0.17, "RPBE": 0.17, "optB86b-vdW": 0.17}, "activation energy at a fixed concentration of vacancies, eV": {"r²SCAN": 3.18, "PBEsol": 3.15, "RPBE": 2.91, "optB86b-vdW": 3.02}, "r²SCAN binding energy of a pair 5.3 Å apart, partly with the quicker settings, eV": -0.03, "the path's highest hop that moves the guest": {"in which": "the guest moves 3.11 Å", "its top over the lowest pair, eV": {"r²SCAN": 2.6, "PBEsol": 2.61, "RPBE": 2.33, "optB86b-vdW": 2.47}}, "directions": "That barrier is for travel within the (0 0 1) plane or any equivalent. A vacancy that goes further than 5.5 Å from the guest wasn't tried, and might open more directions at that barrier.", "migration barrier in all three dimensions (an upper bound), eV": {"r²SCAN": 6.82, "PBEsol": 6.73, "RPBE": 6.22, "optB86b-vdW": 6.44}, "agreement": "r²SCAN, PBEsol, RPBE and optB86b-vdW put the migration barrier from 3.08 to 3.37 eV, a spread of 9% of r²SCAN's value."}, "rates": {"about": "Each is log₁₀ of a rate in s⁻¹, as ν exp(−E/kT) with that functional's energy. ν is 4.1 THz, the frequency in a sine-shaped well of the limiting hop's r²SCAN height, length and mass. That leaves out the entropy and the number of equivalent hops, which can add two or more decades, and an error of 0.1 eV is 0.75 decades at 400 °C.", "one pair's passages over the highest saddle": {"100 °C": {"r²SCAN": -32.9, "PBEsol": -32.3, "RPBE": -29.0, "optB86b-vdW": -30.6}, "400 °C": {"r²SCAN": -12.6, "PBEsol": -12.3, "RPBE": -10.4, "optB86b-vdW": -11.3}, "800 °C": {"r²SCAN": -3.2, "PBEsol": -3.0, "RPBE": -1.8, "optB86b-vdW": -2.4}}}, "the lowest form, in r²SCAN": {"form": "The guest is on a site of Ru, 0.03 Å from its centre. Empty site: Ru (3.1 Å from the guest).", "guest's nearest atoms' distances, Å": {"Al": [2.54, 2.54, 2.56, 2.56, 2.7, 2.7, 2.72, 2.72, 2.96], "Ru": [2.95, 3.01, 3.01, 3.04]}, "guest's Bader charge, e": -2.27, "guest's Bader volume, Å³": 24.3, "guest's moment, μB": 0.0, "relaxation volume, Å³": 0.0, "atoms around the guest (x y z from it, Å)": "Al 1.66 -1.47 1.25; Al 1.66 1.47 1.25; Al -1.56 1.55 1.32; Al -1.56 -1.55 1.32; Al -1.57 -1.59 -1.52; Al -1.57 1.59 -1.52; Al 1.56 -1.61 -1.55; Al 1.56 1.61 -1.55; Ru 0.02 0.00 -2.95; Al 0.07 0.00 2.96; Ru 0.04 -3.01 0.04; Ru 0.04 3.01 0.04; Ru -3.04 0.00 0.02"}, "the highest saddle, in r²SCAN": {"on a hop in which": "an atom of Ru moves 3.04 Å", "that atom's nearest atoms' distances, Å": {"Al": [2.32, 2.33, 2.43, 2.44]}, "guest's nearest atoms' distances, Å": {"Al": [2.54, 2.54, 2.58, 2.58, 2.65, 2.71, 2.71, 2.71, 3.02], "Ru": [2.99, 2.99, 3.0, 3.04]}, "guest's Bader charge, e": -2.1, "guest's Bader volume, Å³": 23.2, "guest's moment, μB": 0.0, "relaxation volume, Å³": 5.3, "atoms around the guest (x y z from it, Å)": "Al 1.52 -1.31 1.54; Al -1.45 -1.66 1.25; Al 1.55 1.56 1.35; Al -1.57 1.57 1.32; Al 1.55 -1.40 -1.64; Al -1.58 -1.59 -1.52; Al -1.60 1.58 -1.52; Al 1.57 1.59 -1.54; Ru -0.03 0.02 -2.99; Ru 2.99 -0.04 0.03; Ru -3.00 -0.05 0.05; Al -0.07 0.02 3.02; Ru 0.00 3.04 0.03; Ru 1.50 -3.12 0.08"}, "path": {"about": "Energies here are r²SCAN's with the quicker settings, over form A, which is the lowest with the final ones. These hops can be repeated without end, and each round advances the guest by 2.18 Å along [1 1 0] on average.", "forms": {"A": {"energy, eV": 0.0, "form": "The guest is on a site of Ru, 0.03 Å from its centre. Empty site: Ru (3.1 Å from the guest)."}, "B": {"energy, eV": 0.21, "form": "The guest is on a site of Ru, 0.03 Å from its centre. Empty site: Ru (4.3 Å from the guest)."}}, "hops": [{"from": "A", "to": "B", "in which": "an atom of Ru moves 3.04 Å", "top, eV": 3.24}, {"from": "B", "to": "A", "in which": "an atom of Ru moves 3.04 Å", "top, eV": 3.24}, {"from": "A", "to": "A", "in which": "the guest moves 3.11 Å", "top, eV": 2.54}]}, "notes_on_the_results": {"doubts": ["A host atom's hop limits the path, and atoms can take wrong sites well under its top. Cycles with two host atoms on wrong sites weren't tried, so the barrier is an upper bound."]}, "run_times": ["r²SCAN relaxation of the perfect supercell, in our DFT code (125 atoms): 48 s on 16 vCPUs (AMD EPYC).", "r²SCAN single points at the full cutoff, on the fine mesh with a search for lower electronic states, and on the coarse mesh, in our DFT code, 9 runs (124 to 125 atoms): 29 to 41 s each on one H100.", "single points in PBEsol, RPBE, optB86b-vdW, in our DFT code, 4 runs (124 to 125 atoms): 10 to 37 s each on one H100.", "relaxations of a reference crystal or molecule in each functional, in our DFT code, 8 runs (1 to 5 atoms): 5 to 53 s each on 8 vCPUs (AMD EPYC, Intel Xeon).", "a search for forms and paths with the learned potential PET-MAD-S 1.6, which only proposes structures (124 atoms): 1,640 s on 8 vCPUs (AMD EPYC).", "a stretch of the search for the lowest path, which is many r²SCAN relaxations and elastic bands, in our DFT code (124 atoms): 120 s on one H100.", "a search for single sites' forms with the learned potential PET-MAD-S 1.6, which only proposes structures, 2 runs (124 to 125 atoms): 60 to 248 s each on 4 vCPUs (AMD EPYC, Intel Xeon).", "r²SCAN relaxations of one site, in our DFT code, 2 runs (124 to 125 atoms): 61 to 99 s each on 8 vCPUs (AMD EPYC, AMD EPYC 9755)."]}